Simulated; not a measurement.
{"formula": "Na2NiVS4", "space_group": "P-1", "property": "Bader charges", "method": {"name": "r²SCAN, with Bader's analysis of the density", "program": "our DFT code", "known_error": "In our tests on over 100 crystals, our DFT code's and VASP's mean charges of an element differed by 0.01 e in the median, and by about 0.3 e at most, in perchlorates, where our DFT code's match a calculation with all the electrons."}, "notes": ["Sites are numbered by element in the order of the structure's list, and are given only where an element's atoms differ by 0.05 e or more.", "A Bader charge is not an oxidation state: in a salt it's usually smaller, and in an alloy it also counts how the atoms share the space.", "Our own script averages the atoms' charges, and gives any maximum of the density on a bond between two like atoms of a non-metal or metalloid to those atoms.", "The remaining notes are on the crystal's structure and ground state.", "r²SCAN's large moments can open a gap in a chalcogenide or pnictide of Fe, Co or Ni that is really a metal, as FeSe is, though a real gap may also be over twice as wide.", "r²SCAN can choose the wrong magnetic order, or give one to a crystal that really has none."], "values": {"mean_charges_e": {"Na": 0.88, "Ni": 0.54, "V": 1.53, "S": -0.96}, "charges_of_unlike_sites_e": {"S1": -1.0, "S2": -0.94, "S3": -0.96, "S4": -0.93}, "mean_basin_volumes_Å3": {"Na": 10.1, "Ni": 12.9, "V": 9.7, "S": 32.3}}, "structure": {"cell": {"a": 5.368, "b": 6.265, "c": 10.799, "alpha": 89.83, "beta": 82.6, "gamma": 72.83}, "sites": [["Na", "2i", 0.0231, 0.2544, 0.1321], ["Na", "2i", 0.3912, 0.8062, 0.5988], ["Ni", "2i", 0.0507, 0.7233, 0.26], ["V", "2i", 0.4592, 0.27, 0.745], ["S", "2i", 0.1946, 0.9852, 0.345], ["S", "2i", 0.2099, 0.4137, 0.6051], ["S", "2i", 0.2207, 0.1282, 0.8802], ["S", "2i", 0.4174, 0.4717, 0.1726]], "relaxed_in": "r²SCAN", "starting_structure": "a calculated one, made by putting other elements into a structure from the Materials Project or the Crystallography Open Database and relaxing it with the learned potential PET-OMat"}, "ground_state": {"method": "r²SCAN", "program": "our DFT code", "energy_above_hull_meV_per_atom": 27, "magnetic_order": "antiferromagnetic"}, "notes_on_the_results": {"notes": ["The remaining notes are on the crystal's structure and ground state.", "The crystal's relaxation began in space group Fddd with 16 atoms in the primitive cell, and didn't keep that symmetry."]}, "run_times": {"this_property": ["Our DFT code, r²SCAN single point with Bader charges (32 atoms, 80 k-points, spin-polarised): 6.8 min on 16 vCPUs (Intel Xeon)."]}}